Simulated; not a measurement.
{"title": "A matched pair for the selective deposition of Mo: MoCl₅, with Si(nPr)(OMe)₃ as the inhibitor, on Cu(111) and on SiO₂", "precursor": "MoCl₅ [molybdenum pentachloride]", "inhibitor": "Si(nPr)(OMe)₃ [trimethoxy(propyl)silane]", "co-reactant": "H₂ [hydrogen]", "series": ["Selective deposition: MoCl₅ [molybdenum pentachloride], after Si(nPr)(OMe)₃ [trimethoxy(propyl)silane], on two surfaces. The first is each member in turn, and the second is amorphous SiO₂ with 4.1 OH per nm²", "Selective deposition: each precursor, after Si(nPr)(OMe)₃ [trimethoxy(propyl)silane], on two surfaces. The first is bare Cu(111), and the second is amorphous SiO₂ with 4.1 OH per nm²", "Selective deposition: MoCl₅ [molybdenum pentachloride], after each inhibitor, on two surfaces. The first is bare Cu(111), and the second is amorphous SiO₂ with 4.1 OH per nm²"], "method": "Plane-wave PAW DFT, on periodic slabs. Learned potentials quenched any glass and proposed the poses and paths, and r²SCAN+rVV10 refined the lowest, so it gives the structures, bond lengths and charges. The other functionals' energies are single points on those structures, with hybrids only where the slab has a gap. A lower pose or path may exist, and only a few sorts of first reaction were searched. On a layer those were up to three sorts at what is left of the surface, and one attack on the inhibitor.", "known_errors": "Such calculations failed our test of whether they predict a measured selectivity. A kinetic rule, which we fixed beforehand, turned their energies into a call of growth on one surface, on the other, or with no selectivity. It was right for 22 of 50 published cases (44%), where always saying “no selectivity” is right for 25. Of the 25 selective cases it got 6 and had 3 backwards, and it called 9 of the other 25 selective. Where all the functionals agreed it was right for 19 of 38. On 24 further cases it got 11, as does that same guess. This tests the slabs, the energies and that rule together, and says nothing of any one energy's accuracy. The simpler comparisons of rates that are given here weren't tested themselves, and neither they nor the methods' agreement should be read as a forecast of whether or where a film grows. Each surface is one small, ideal patch, which is taken to stay as it is. A rate is that of the most reactive site that was found, however scarce, so a face with few such sites can seem as reactive as one with many. Steps, grain boundaries, dirt, later reactions, the precursor's decomposition in the gas and the growth of nuclei are left out, so a ratio of first steps' rates isn't a film's selectivity. This method's transition states missed our check against measurements: r²SCAN+rVV10 put 18 of 19, mostly of small molecules on silicon and metals, lower against the gas than experiments do, and was off by 0.38 eV on average (76% of their mean size, or 3.7 decades in a rate at 250 °C), and rev-vdW-DF2 by 0.30 eV (59%). A second check judged r²SCAN+rVV10's mean errors by pass marks that we fixed beforehand. Its measurements are mostly of small molecules, and its desorptions mostly of weakly bound ones, near 200 K. The 55 free-energy barriers to desorption from metals were 22% off, mostly too high, which passes, but is no better than guessing one value for all (rev-vdW-DF2 was 30% off, mostly too low, and misses). Without Au and Ag r²SCAN+rVV10's error is 32%, which would miss. The 31 on bare oxides and graphite were 18% off, which passes (rev-vdW-DF2 was 29% off, and misses). The 20 prefactors of desorption were 1.5 decades off, mostly too high, which only just passes, but is no better than guessing one value for all. The 16 free-energy barriers to a first reaction on metals were 26% off, mostly too low, which misses (rev-vdW-DF2 was 26% off, mostly too low, and misses). The 14 free-energy barriers to a layer's decomposition on metals were 51% off, mostly too high, which misses, and is no better than guessing one value for all (rev-vdW-DF2 was 50% off, and misses). The worst was four times too high, in a perfect layer that left its fragments no free site, and 3 more layers gave no value. The 10 chances that a precursor reacts at a collision were 4.2 decades off, too high in 8, which misses, and is no better than guessing one value for all (rev-vdW-DF2 was 4.0 decades off, too high in 8, and misses). About half of those references are our estimates from the dose that saturates a face, whereas the calculation is for its best site. The 12 chances that H₂ or CH₄ reacts at a collision with a metal were 1.6 decades off, too high in 12, which passes (rev-vdW-DF2 was 1.0 decades off, too high in 10, and passes). The 43 full layers' densities were 27% off, which misses. On metals the outcome was right for 42 of 43 molecules that react on heating, and 18 of 27 that leave whole, which misses. Another 5 of its slowest cases hadn't ended. No rate was checked for a precursor of Mo, Ru or Hf, on a native oxide, or for any precursor on a layer. The SiO₂ slab isn't in its lowest form. The values here count from the slab as it was prepared, unless they say otherwise.", "definitions": "Energies are electronic ones, in eV, with no zero-point term. A binding energy, a top and a reaction energy count from the surface and the molecule apart, and are negative where they lie lower. A reaction's top is its highest saddle, or what stands in for one, and its products may lie higher still. Its barrier is that top above the whole molecule's bound state, as it's given. No barrier was searched between that state and the gas or a path's start, so the desorption barrier is taken as the binding's size. A reaction's values are those of the site where its path was followed, and its product may lie lower at another. A table of the fastest reaction's rates takes each method's own fastest at each temperature. But on a layer each reaction's way in from the gas was followed too, and gives the top where it's the harder step. A layer's loss counts from the intact layer, with any co-reactant apart. It's that of one of the better-held molecules, so a weaker one may go sooner, and the last ones later. A method that has no value for it is given r²SCAN+rVV10's in the fates. Those and the uptakes are a freshly dosed layer's, before any co-reactant. A star marks what is bound to the surface, and ·H a molecule or ligand that has taken up a hydrogen.", "rates": {"about": "Rates are by transition-state theory, from each named method's energies on r²SCAN+rVV10's structures, with a value for each temperature. The spread is the range of the methods' logarithms. rev-vdW-DF2 and optB88-vdW are close kin, so their agreement shows little. Gases are ideal, with their translation, rigid rotation, symmetry number and spin. Calculated vibrations are r²SCAN+rVV10's harmonic ones, of the whole molecule and of the surface's light atoms that it engages. A small imaginary one counts as real, and any under 50 cm⁻¹ is raised to that. Vibrations from the clean face are r²SCAN+rVV10's harmonic ones for the same sort of state without the inhibitor, so they leave out any entropy that crowding takes. Estimated vibrations come from a rule of ours, which turns a gas's rigid motions into soft vibrations and is fitted to calculated ones, so their prefactors are only typical ones. On 919 calculated states, most of them outside that fit, it misses the free energy's thermal part by 12% on average (about 13-fold in a rate at 280 °C), and by far more with bulky ligands, so it's shifted to match a like calculated state where there is one. Every site is taken to cover 0.2 nm², to match the calculated one, to ignore its neighbours and to trap each molecule that strikes it while it's empty. Desorption follows from that by detailed balance. “At once” marks a constant over kT/h, about 10¹³ s⁻¹, where this theory fails and no spread is given. A reaction's rate is how fast an unreacted site is converted for good, if that were its only reaction. A product can fall back until its by-product leaves, or until a further step uses it up, which is assumed to take a second. Only the time that a site spends unreacted is counted, so a rate can exceed that step's. A layer's group that leaves as a molecule counts as lost only once it's in the gas. An H atom that splits off an arriving molecule on a metal is assumed not to return. The rate includes the wait for a molecule, so it can't exceed the collisions, and methods that all reach that limit may still differ on the barrier. Tunnelling, other conformers and a weakly bound molecule's free gliding are left out, so the spread isn't the whole error. These are single steps on an ideal face, and not rates of growth.", "celsius": [250, 400, 550], "pressures_Pa": {"precursor": 10, "inhibitor": 100, "co-reactant": 100}}, "surfaces": {"Cu(111)": {"is": "bare Cu(111)", "work_function_eV": {"r²SCAN+rVV10": 4.93}}, "SiO₂": {"is": "amorphous SiO₂ with 4.1 OH per nm²", "note": "This is one patch of 1.5 nm² of one glass, whose sites differ from each other and from other patches'. It has strained small rings, and hollows about 5 Å deep.", "slab's_band_edges_from_the_vacuum_eV": {"r²SCAN+rVV10": {"highest_filled": -8.15, "lowest_empty": -1.93}, "HSE06-D3(BJ)": {"highest_filled": -9.09, "lowest_empty": -1.75}}}}, "precursor_on_the_clean_surfaces": {"Cu(111)": {"cell": "0.88 nm², 64 atoms before the gas, 4×4 k-points and 510 eV", "whole_molecule": {"held_by": "3 bonds between its Mo and the face's Cu and 6 bonds between its Cl and the face's Cu", "shortest_distances_Å": {"its Mo to the face's Cu": 2.61, "its Cl to the face's Cu": 2.32}, "its_most_stretched_bond": "Mo–Cl, by 14%", "bader_charge_of_the_bound_molecule_e": -1.17, "binding_energy_eV": {"r²SCAN+rVV10": -3.84, "rev-vdW-DF2": -2.63, "optB88-vdW": -2.68, "spread": "1.21 eV (32%)"}, "vibrations": "calculated", "desorption": {"log10_prefactor_per_second_at_400_C": 17.2, "log10_rate_constant_per_second": {"r²SCAN+rVV10": [-18.5, -10.5, -5.5], "rev-vdW-DF2": [-6.9, -1.5, 1.9], "optB88-vdW": [-7.4, -1.9, 1.6], "spread": [11.6, 9.0, 7.4]}}}, "fastest_reaction_by_r²SCAN+rVV10_at_400_C": {"equation": "MoCl₅ → MoCl₄* + Cl*", "doubts": ["Some of these results are doubtful; see the notes after them."], "sort": "scission of its Mo–Cl bond", "lengths_at_its_top_Å": {"Mo–Cl, parting": 3.39}, "bader_charge_of_the_gas's_atoms_at_its_end_e": -1.53, "barrier_eV": {"r²SCAN+rVV10": 0.26, "rev-vdW-DF2": 0.24, "optB88-vdW": 0.24, "spread": "0.02 eV (8%)"}, "top_eV": {"r²SCAN+rVV10": -3.57, "rev-vdW-DF2": -2.39, "optB88-vdW": -2.44, "spread": "1.18 eV (33%)"}, "reaction_energy_eV": {"r²SCAN+rVV10": -4.16, "rev-vdW-DF2": -2.82, "optB88-vdW": -2.86, "spread": "1.34 eV (32%)"}, "vibrations": "calculated", "log10_prefactor_per_second_at_400_C": 12.7, "notes_on_the_results": {"doubts": ["By r²SCAN+rVV10 at 400 °C its product mostly falls back, so its rate rests on the assumed further step, and would be higher if that is quicker, as when its parts move apart on the metal or one of them desorbs."]}}, "log10_rate_of_the_fastest_reaction_per_site_per_second": {"r²SCAN+rVV10": [3.0, 2.3, 1.9], "rev-vdW-DF2": [1.7, 1.3, 1.0], "optB88-vdW": [1.6, 1.2, 1.0], "spread": [1.4, 1.1, 0.9]}}, "SiO₂": {"cell": "1.45 nm², 101 atoms before the gas, 1×1 k-points and 540 eV", "whole_molecule": {"held_by": "1 bond between its Mo and the face's O and 1 hydrogen bond between its Cl and the face's H", "shortest_distances_Å": {"its Mo to the face's O": 2.28, "its Cl to the face's H": 2.11}, "bader_charge_of_the_bound_molecule_e": -0.04, "binding_energy_eV": {"r²SCAN+rVV10": -1.08, "rev-vdW-DF2": -0.9, "optB88-vdW": -1.18, "HSE06-D3(BJ)": -1.15, "spread": "0.28 eV (26%)"}, "vibrations": "calculated", "desorption": {"log10_prefactor_per_second_at_400_C": 17.6, "log10_rate_constant_per_second": {"r²SCAN+rVV10": [8.3, 10.4, 11.7], "rev-vdW-DF2": [10.0, 11.7, 12.8], "optB88-vdW": [7.4, 9.7, 11.1], "HSE06-D3(BJ)": [7.6, 9.9, 11.3], "spread": [2.6, 2.0, 1.7]}}}, "fastest_reaction_by_r²SCAN+rVV10_at_400_C": {"equation": "O–H* + MoCl₅ → O–MoCl₄* + HCl", "doubts": ["Some of these results are doubtful; see the notes after them."], "sort": "exchange of its Cl with the face's O–H", "lengths_at_its_top_Å": {"O–H, parting": 1.83, "H–Cl, forming": 1.31, "Mo–O, forming": 1.96}, "barrier_eV": {"r²SCAN+rVV10": 0.66, "rev-vdW-DF2": 0.6, "optB88-vdW": 0.56, "HSE06-D3(BJ)": 0.64, "spread": "0.10 eV (15%)"}, "top_eV": {"r²SCAN+rVV10": -0.41, "rev-vdW-DF2": -0.31, "optB88-vdW": -0.62, "HSE06-D3(BJ)": -0.51, "spread": "0.31 eV (76%)"}, "reaction_energy_with_the_by_product_in_the_gas_eV": {"r²SCAN+rVV10": -0.2, "rev-vdW-DF2": -0.15, "optB88-vdW": -0.4, "HSE06-D3(BJ)": -0.35, "spread": "0.25 eV (125%)"}, "the_same_with_the_product_settled_to_a_lower_form_which_the_rates_do_not_use_eV": {"r²SCAN+rVV10": -0.67, "rev-vdW-DF2": -0.5, "optB88-vdW": -0.65, "HSE06-D3(BJ)": -0.72, "spread": "0.22 eV (33%)"}, "desorption_barrier_of_the_by_product_eV": {"r²SCAN+rVV10": 0.34, "rev-vdW-DF2": 0.31, "optB88-vdW": 0.4, "HSE06-D3(BJ)": 0.37, "spread": "0.09 eV (26%)"}, "vibrations": "calculated", "log10_prefactor_per_second_at_400_C": 13.3, "notes_on_the_results": {"doubts": ["Another proposed path, which might be lower, came to nothing in DFT."]}}, "log10_rate_of_the_fastest_reaction_per_site_per_second": {"r²SCAN+rVV10": [3.1, 2.3, 1.8], "rev-vdW-DF2": [2.2, 1.6, 1.2], "optB88-vdW": [4.1, 3.7, 3.1], "HSE06-D3(BJ)": [3.8, 3.0, 2.4], "spread": [1.9, 2.1, 1.9]}, "other_reactions": [{"equation": "MoCl₅ → MoCl₄* + Cl*", "no_result": "DFT followed it, but its top, its product or its rate was unsound, so its values are left out. As calculated it wasn't clearly faster than those that are given, though it might be."}]}}, "inhibitor_on_the_clean_surfaces": {"Cu(111)": {"cell": "1.48 nm², 108 atoms before the gas, 3×3 k-points and 540 eV", "whole_molecule": {"held_by": "no bond or hydrogen bond, going by distances", "shortest_distances_Å": {"its O to the face's Cu": 2.24}, "bader_charge_of_the_bound_molecule_e": -0.05, "binding_energy_eV": {"r²SCAN+rVV10": -1.28, "rev-vdW-DF2": -0.89, "optB88-vdW": -1.09, "spread": "0.39 eV (30%)"}, "vibrations": "calculated", "desorption": {"log10_prefactor_per_second_at_400_C": 18.4, "log10_rate_constant_per_second": {"r²SCAN+rVV10": [7.1, 9.6, 11.2], "rev-vdW-DF2": [10.9, 12.6, "at once"], "optB88-vdW": [8.9, 11.1, 12.4], "spread": [3.8, 3.0, null]}}}, "fastest_reaction_by_r²SCAN+rVV10_at_400_C": {"equation": "Si(nPr)(OMe)₃ → C₆H₁₅O₃Si* + H*, by C–H scission", "doubts": ["Some of these results are doubtful; see the notes after them."], "sort": "scission of one of its C–H bonds", "lengths_at_its_top_Å": {"C–H, parting": 1.71}, "bader_charge_of_the_gas's_atoms_at_its_end_e": -0.66, "barrier_eV": {"r²SCAN+rVV10": 1.35, "rev-vdW-DF2": 1.44, "optB88-vdW": 1.56, "spread": "0.21 eV (16%)"}, "top_eV": {"r²SCAN+rVV10": 0.07, "rev-vdW-DF2": 0.55, "optB88-vdW": 0.47, "spread": "0.48 eV"}, "reaction_energy_eV": {"r²SCAN+rVV10": -0.72, "rev-vdW-DF2": -0.12, "optB88-vdW": -0.22, "spread": "0.60 eV (83%)"}, "vibrations": "calculated and estimated", "log10_prefactor_per_second_at_400_C": 12.3, "notes_on_the_results": {"doubts": ["By r²SCAN+rVV10 at 400 °C its H could return within a second, so its rate holds only if that H is carried off.", "Its reaction energy is that of a lower form of the product, to which no way was calculated."]}}, "log10_rate_of_the_fastest_reaction_per_site_per_second": {"r²SCAN+rVV10": [-1.2, -1.2, -1.2], "rev-vdW-DF2": [-5.8, -4.8, -4.1], "optB88-vdW": [-5.1, -4.2, -3.6], "spread": [4.6, 3.6, 2.9]}, "other_reactions": [{"equation": "Si(nPr)(OMe)₃ → Si(nPr)(OMe)₂* + OMe*", "doubts": ["Some of these results are doubtful; see the notes after them."], "r²SCAN+rVV10": {"top_eV": -0.12, "reaction_energy_eV": -0.55}, "notes_on_the_results": {"doubts": ["At 400 °C its product mostly falls back.", "Its reaction energy is that of a lower form of the product, to which no way was calculated."]}}]}, "SiO₂": {"cell": "1.45 nm², 101 atoms before the gas, 1×1 k-points and 540 eV", "whole_molecule": {"held_by": "2 hydrogen bonds between its O and the face's H", "shortest_distances_Å": {"its O to the face's H": 1.68}, "bader_charge_of_the_bound_molecule_e": 0.07, "binding_energy_eV": {"r²SCAN+rVV10": -1.42, "rev-vdW-DF2": -1.36, "optB88-vdW": -1.7, "HSE06-D3(BJ)": -1.54, "ωB97M-V": -1.47, "spread": "0.34 eV (24%)"}, "vibrations": "calculated", "desorption": {"log10_prefactor_per_second_at_400_C": 20.3, "log10_rate_constant_per_second": {"r²SCAN+rVV10": [7.8, 10.6, 12.4], "rev-vdW-DF2": [8.5, 11.1, 12.8], "optB88-vdW": [5.2, 8.5, 10.7], "HSE06-D3(BJ)": [6.7, 9.7, 11.6], "ωB97M-V": [7.4, 10.3, 12.1], "spread": [3.3, 2.6, 2.1]}}}, "fastest_reaction_by_r²SCAN+rVV10_at_400_C": {"equation": "O–H* + Si(nPr)(OMe)₃ → O–Si(nPr)(OMe)₂* + MeOH", "sort": "exchange of its OMe with the face's O–H", "lengths_at_its_top_Å": {"O–H, parting": 1.36, "Si–O, parting": 1.78, "H–O, forming": 1.08, "Si–O, forming": 2.09}, "barrier_eV": {"r²SCAN+rVV10": 1.37, "rev-vdW-DF2": 1.32, "optB88-vdW": 1.45, "HSE06-D3(BJ)": 1.47, "ωB97M-V": 1.46, "spread": "0.15 eV (11%)"}, "top_eV": {"r²SCAN+rVV10": -0.06, "rev-vdW-DF2": -0.04, "optB88-vdW": -0.26, "HSE06-D3(BJ)": -0.07, "ωB97M-V": -0.01, "spread": "0.25 eV"}, "reaction_energy_with_the_by_product_in_the_gas_eV": {"r²SCAN+rVV10": -0.9, "rev-vdW-DF2": -0.85, "optB88-vdW": -1.02, "HSE06-D3(BJ)": -1.0, "ωB97M-V": -0.91, "spread": "0.17 eV (19%)"}, "desorption_barrier_of_the_by_product_eV": {"r²SCAN+rVV10": 0.4, "optB88-vdW": 0.43, "HSE06-D3(BJ)": 0.33, "ωB97M-V": 0.39}, "vibrations": "calculated", "log10_prefactor_per_second_at_400_C": 12.0}, "log10_rate_of_the_fastest_reaction_per_site_per_second": {"r²SCAN+rVV10": [-3.2, -3.2, -3.2], "rev-vdW-DF2": [-3.3, -3.3, -3.3], "optB88-vdW": [-1.6, -1.7, -2.0], "HSE06-D3(BJ)": [-3.0, -3.1, -3.1], "ωB97M-V": [-3.6, -3.6, -3.5], "spread": [2.0, 1.9, 1.5]}}}, "inhibitor_layers": {"Cu(111)": {"form": "a layer of SiC₆H₁₅O₃ from Si(nPr)(OMe)₃, held by C–Cu and O–Cu bonds (Si(nPr)(OMe)₃ → SiC₆H₁₅O₃* + ½ H₂)", "molecules_in_the_cell": 3, "molecules_per_nm2": 2.0, "height_Å": 6.2, "bonds_to_the_face": {"C–Cu": {"for_each_molecule": 1.0, "mean_Å": 2.05}}, "share_of_the_face_hidden_from_above": 0.94, "widest_opening_from_above_Å": 1.5, "widest_opening_with_one_missing_Å": 4.8, "energy_of_adding_the_first_eV": {"r²SCAN+rVV10": -0.35, "rev-vdW-DF2": 0.07, "optB88-vdW": -0.09, "spread": "0.42 eV (120%)"}, "notes_on_the_results": {"doubts": ["By r²SCAN+rVV10 this form wouldn't be taken up in 100 s at 100 Pa and then stay for a second, between 100 and 300 °C, so the layer may not form.", "At 200 °C, with the inhibitor at 100 Pa and what it gives off at 0.1 Pa, this layer's free energy is about 1.4 eV a cell above that of the clean face, by r²SCAN+rVV10 and a lone molecule's thermal terms. So it would fill only with more of the inhibitor, or less of that gas."]}}, "SiO₂": {"form": "a layer of SiC₅H₁₃O₂ from Si(nPr)(OMe)₃, held by Si–O bonds, in place of some of the face's H (Si(nPr)(OMe)₃ + H* → SiC₅H₁₃O₂* + CH₄O)", "molecules_in_the_cell": 4, "molecules_per_nm2": 2.8, "height_Å": 4.7, "bonds_to_the_face": {"Si–O": {"for_each_molecule": 1.0, "mean_Å": 1.64}}, "hydrogen_bonds": {"the face's O–H to its O": {"for_each_molecule": 0.2, "mean_Å": 1.66}}, "share_of_the_face_hidden_from_above": 0.97, "widest_opening_from_above_Å": 0.7, "widest_opening_with_one_missing_Å": 4.2, "face's_protons_left_in_the_cell": {"O–H": 2}, "energy_of_adding_the_first_eV": {"r²SCAN+rVV10": -0.97, "rev-vdW-DF2": -0.94, "optB88-vdW": -1.12, "HSE06-D3(BJ)": -1.1, "ωB97M-V": -1.0, "spread": "0.18 eV (19%)"}, "loss_by_heat": {"equation": "C₅H₁₃O₂Si* + H* → C₃H₈ + C₂H₆O₂Si*", "doubts": ["The step C₅H₁₃O₂Si* + H* → C₃H₈ + C₂H₆O₂Si* uses up a cell's 2 remaining acidic H, so by itself it can take at most 2 of its 4 molecules, and only thins the layer.", "Some of these results are doubtful; see the notes after them."], "top_eV": {"r²SCAN+rVV10": 2.6, "rev-vdW-DF2": 2.54, "optB88-vdW": 2.65, "HSE06-D3(BJ)": 2.67, "ωB97M-V": 2.79, "spread": "0.25 eV (10%)"}, "reaction_energy_with_the_by_product_in_the_gas_eV": {"r²SCAN+rVV10": -0.63, "rev-vdW-DF2": -0.66, "optB88-vdW": -0.49, "HSE06-D3(BJ)": -0.66, "ωB97M-V": -0.55, "spread": "0.17 eV (27%)"}, "vibrations": "calculated", "log10_rate_per_molecule_per_second": {"r²SCAN+rVV10": [-11.5, -6.1, -2.7], "rev-vdW-DF2": [-10.9, -5.7, -2.3], "optB88-vdW": [-11.9, -6.5, -3.0], "HSE06-D3(BJ)": [-12.1, -6.6, -3.1], "ωB97M-V": [-13.3, -7.5, -3.8], "spread": [2.4, 1.8, 1.5]}, "notes_on_the_results": {"doubts": ["A stretch of its way has no located saddle, and a higher one may lie there.", "The step C₅H₁₃O₃Si* + H* → C₅H₁₄O₃Si uses up a cell's 2 remaining acidic H, so by itself it can take at most 2 of its 4 molecules, and only thins the layer.", "The layer is crowded, in that its weakest molecule gains 0.3 eV less than a lone one in r²SCAN+rVV10. Any one molecule's loss can relieve that, so a fast loss may only thin the layer."]}}, "loss_by_H₂": {"equation": "C₅H₁₃O₂Si* + H₂ → C₅H₁₄O₂Si + H*", "doubts": ["Some of these results are doubtful; see the notes after them."], "top_eV": {"r²SCAN+rVV10": 2.55, "rev-vdW-DF2": 2.5, "optB88-vdW": 2.57, "HSE06-D3(BJ)": 2.55, "ωB97M-V": 2.64, "spread": "0.14 eV (5%)"}, "reaction_energy_with_the_by_product_in_the_gas_eV": {"r²SCAN+rVV10": 2.1, "rev-vdW-DF2": 1.87, "optB88-vdW": 2.33, "HSE06-D3(BJ)": 1.99, "ωB97M-V": 2.19, "spread": "0.46 eV (22%)"}, "vibrations": "calculated", "log10_rate_per_molecule_per_second": {"r²SCAN+rVV10": [-22.1, -16.5, -12.9], "rev-vdW-DF2": [-21.6, -16.1, -12.6], "optB88-vdW": [-22.2, -16.6, -13.0], "HSE06-D3(BJ)": [-22.1, -16.5, -12.9], "ωB97M-V": [-22.9, -17.1, -13.5], "spread": [1.3, 1.0, 0.9]}, "notes_on_the_results": {"doubts": ["This is of H₂'s binding. No bound state of the whole molecule was found.", "The layer is crowded, in that its weakest molecule gains 0.3 eV less than a lone one in r²SCAN+rVV10. Any one molecule's loss can relieve that, so a fast loss may only thin the layer."]}}, "notes_on_the_results": {"doubts": ["By r²SCAN+rVV10 this form wouldn't be taken up in 100 s at 100 Pa and then stay for a second, between 100 and 300 °C, so the layer may not form."]}}}, "precursor_on_a_full_layer": {"Cu(111)": "It wasn't calculated, since this layer isn't shown to stay at any of these temperatures, by any of the methods.", "SiO₂": {"note": "These take the layer as given, though r²SCAN+rVV10 doesn't show it to stay at 250 or 400 or 550 °C.", "cell": "1.45 nm², with 181 atoms in the slab and its layer, 1×1 k-points and a cutoff of 540 eV", "not_searched": ["The clean face's reaction MoCl₅ → MoCl₄* + Cl* wasn't searched here."], "whole_molecule": {"held_by": "no bond or hydrogen bond, going by distances", "shortest_distances_Å": {"its Cl to an inhibitor's H": 2.76}, "height_of_its_Mo_above_the_undisturbed_layer's_highest_heavy_atom_Å": 1.6, "bader_charge_of_the_bound_molecule_e": -0.02, "binding_energy_eV": {"r²SCAN+rVV10": -0.54, "rev-vdW-DF2": -0.48, "optB88-vdW": -0.68, "HSE06-D3(BJ)": -0.62, "spread": "0.20 eV (37%)"}, "vibrations": "estimated", "desorption": {"log10_rate_constant_per_second": {"r²SCAN+rVV10": [12.7, "at once", "at once"], "rev-vdW-DF2": ["at once", "at once", "at once"], "optB88-vdW": [11.4, 12.6, "at once"], "HSE06-D3(BJ)": [11.9, 13.0, "at once"]}}}, "log10_rate_of_the_fastest_reaction_per_site_per_second": {"r²SCAN+rVV10": [-18.3, -14.4, -11.8], "rev-vdW-DF2": [-19.6, -15.4, -12.7], "optB88-vdW": [-17.2, -13.5, -11.1], "HSE06-D3(BJ)": [-19.8, -15.5, -12.7], "spread": [2.6, 2.0, 1.6]}, "other_reactions": [{"equation": "O–H* + MoCl₅ → O–MoCl₄* + HCl", "doubts": ["Its way in between the inhibitors wasn't followed all the way from the gas, and may have a higher point."], "r²SCAN+rVV10": {"top_eV": 2.46, "reaction_energy_with_the_by_product_in_the_gas_eV": 1.54}, "notes_on_the_results": {"doubts": ["In DFT its products didn't keep the equation's bonds while they lay together on the surface, so only their energy apart is given."]}}]}}, "precursor_on_a_layer_with_one_molecule_missing": {"Cu(111)": "It wasn't calculated, since this layer isn't shown to stay at any of these temperatures, by any of the methods.", "SiO₂": {"note": "These take the layer as given, though r²SCAN+rVV10 doesn't show it to stay at 250 or 400 or 550 °C.", "cell": "1.45 nm², with 161 atoms in the slab and its layer, 1×1 k-points and a cutoff of 540 eV", "not_searched": ["The clean face's reaction MoCl₅ → MoCl₄* + Cl* wasn't searched here."], "whole_molecule": {"held_by": "bonding of its Mo to the face's O", "shortest_distances_Å": {"its Mo to the face's O": 2.37}, "height_of_its_Mo_above_the_undisturbed_layer's_highest_heavy_atom_Å": -2.2, "bader_charge_of_the_bound_molecule_e": -0.08, "binding_energy_eV": {"r²SCAN+rVV10": -1.16, "rev-vdW-DF2": -0.99, "optB88-vdW": -1.34, "HSE06-D3(BJ)": -1.22, "spread": "0.35 eV (30%)"}, "vibrations": "estimated", "desorption": {"log10_prefactor_per_second_at_400_C": 18.0, "log10_rate_constant_per_second": {"r²SCAN+rVV10": [7.3, 9.7, 11.2], "rev-vdW-DF2": [8.9, 10.9, 12.2], "optB88-vdW": [5.5, 8.3, 10.1], "HSE06-D3(BJ)": [6.7, 9.2, 10.8], "spread": [3.4, 2.6, 2.1]}}}, "fastest_reaction_by_r²SCAN+rVV10_at_400_C": {"equation": "O–H* + MoCl₅ → O–MoCl₄* + HCl", "sort": "exchange of its Cl with the face's O–H", "lengths_at_its_top_Å": {"O–H, parting": 1.52, "H–Cl, forming": 1.36, "Mo–O, forming": 1.9}, "barrier_eV": {"r²SCAN+rVV10": 1.03, "rev-vdW-DF2": 1.06, "optB88-vdW": 1.04, "HSE06-D3(BJ)": 1.06, "spread": "0.03 eV (3%)"}, "top_eV": {"r²SCAN+rVV10": -0.13, "rev-vdW-DF2": 0.07, "optB88-vdW": -0.31, "HSE06-D3(BJ)": -0.16, "spread": "0.38 eV (292%)"}, "vibrations": "calculated and from the clean face and estimated", "log10_prefactor_per_second_at_400_C": 13.2}, "log10_rate_of_the_fastest_reaction_per_site_per_second": {"r²SCAN+rVV10": [0.1, -0.1, -0.3], "rev-vdW-DF2": [-1.8, -1.6, -1.5], "optB88-vdW": [1.8, 1.2, 0.8], "HSE06-D3(BJ)": [0.4, 0.1, -0.1], "spread": [3.6, 2.8, 2.3]}, "other_reactions": [{"equation": "O–[C₅H₁₃O₂Si]* + MoCl₅ → O–MoCl₄* + [C₅H₁₃O₂Si]Cl, where the inhibitor's group is in square brackets", "r²SCAN+rVV10": {"top_eV": 1.29}}]}}, "comparison": {"about": "These are calculated steps on ideal slabs, and no forecast of whether or where a film grows, even where the methods agree. A rule that we built on such steps called 22 of 50 published cases of selective deposition rightly (44%), where always saying “no selectivity” gets 25. What follows comes from the same states as the rates above. The precursor's uptake is how often an empty site gains it for at least a second. Where the bound molecule stays that long, every collision is assumed to count, less any that a calculated saddle before that state turns back. Otherwise it's the collisions times the chance of its likeliest reaction that leaves its central atom there. It has a range where a product can fall back or carry that atom off, or where the whole molecule, if it ignored its neighbours, would fill most sites but leaves within a second, as the further step that uses that state up takes a second or no time. Where r²SCAN+rVV10 has a by-product leave within that second, its calculated exit is the further step, and gives no range. By our own criterion the inhibitor stays where a lone molecule takes the layer's form within 100 s at 100 Pa, and then can't return to the gas within a second. A form that loses an H to a metal, or an acidic one to a bare metallic nitride's N or a metal's adsorbed O (whose hop to the metal is assumed), stays instead unless it's over 0.2 eV uphill in free energy, with that H adsorbed or gone as H₂ at 0.1 Pa, and always where we lack the H's energy. The layer is then taken to be complete, unless heat removes one of its molecules, or takes one over the top of a scission on a metal (other than a β hydrogen's), within a second, which may only thin it, and the precursor then has no rate. Nor has it where a form that wouldn't last crosses such a top, or loses one of two fragments other than H, sooner than it returns to the gas. Otherwise, where no form stays the surface is taken to be clean, though a few molecules may still break there, and where only another form does, whose layer wasn't calculated, the precursor has no rate. A layer is full by our own cut-off on what a further molecule gains, and a missing molecule's site is as it was before the inhibitor came. Further bonds, cross-links and reactions of a molecule's leftover ligands are left out, and only a few sorts of loss were searched. A form that has given off a by-product is assumed not to return, though on a hydroxylated oxide it might, by taking a neighbouring OH's proton.", "the_inhibitor's_fate": {"Cu(111)": {"r²SCAN+rVV10": ["doesn't stay", "doesn't stay", "doesn't stay"], "rev-vdW-DF2": ["doesn't stay", "doesn't stay", "doesn't stay"], "optB88-vdW": ["doesn't stay", "doesn't stay", "doesn't stay"]}, "SiO₂": {"r²SCAN+rVV10": ["reacts too slowly to stay", "reacts too slowly to stay", "reacts too slowly to stay"], "rev-vdW-DF2": ["reacts too slowly to stay", "reacts too slowly to stay", "reacts too slowly to stay"], "optB88-vdW": ["stays", "stays", "reacts too slowly to stay"], "HSE06-D3(BJ)": ["reacts too slowly to stay", "reacts too slowly to stay", "reacts too slowly to stay"], "ωB97M-V": ["reacts too slowly to stay", "reacts too slowly to stay", "reacts too slowly to stay"]}}, "log10_of_the_precursor's_uptake_on_Cu(111)_over_that_on_SiO₂": {"without the inhibitor": {"r²SCAN+rVV10": [1.0, 1.8, 2.2], "rev-vdW-DF2": [2.0, 2.5, 1.9], "optB88-vdW": [0.0, 0.4, 0.3], "spread": [2.0, 2.1, 1.9]}}, "at_400_C": {"the inhibitor": "By r²SCAN+rVV10, on Cu(111) the inhibitor doesn't stay, and on SiO₂ it reacts too slowly to stay. On SiO₂ the inhibitor would react in about 10^3.2 s, so a longer dose or a slightly lower barrier would leave some of it. By optB88-vdW, on SiO₂ it stays.", "without the inhibitor": "By r²SCAN+rVV10, on Cu(111) the precursor binds by 3.8 eV and stays, and is assumed to be taken up at every collision, which is an upper limit, as any barrier on its way in is left out. On SiO₂ the precursor is taken up by reacting (O–H* + MoCl₅ → O–MoCl₄* + HCl), at about 10^2 s⁻¹. On SiO₂ that reaction may have an easier way than the one that is given, so the rate may be too low. Its calculated uptake is at least tenfold faster on Cu(111) by r²SCAN+rVV10 and rev-vdW-DF2, but within tenfold on the two by optB88-vdW. It's over 1 s⁻¹ on both by all 3 methods."}}, "run_times": {"about": "Measured hours of all the calculations that this pair draws on, most of which other records share. A card is a GPU.", "programs": ["dft", "dft", "PET-MAD-S 1.6.0", "simple-dftd3 1.7"], "r²SCAN+rVV10": {"core_hours": 1435.72}, "rev-vdW-DF2": {"core_hours": 93.93}, "optB88-vdW": {"core_hours": 96.73}, "HSE06-D3(BJ)": {"core_hours": 1.59, "card_hours": 0.29}, "ωB97M-V": {"core_hours": 0.5, "card_hours": 0.23}, "searches, and other runs": {"core_hours": 487.44, "card_hours": 0.16}}}